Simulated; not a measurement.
{"formula": "NaMn3(CO3)4", "space_group": "R32", "property": "Bader charges", "method": {"name": "r²SCAN+U (U = 1.7 eV on Mn), with Bader's analysis of the density", "program": "our DFT code", "known_error": "In our tests on over 100 crystals, our DFT code's and VASP's mean charges of an element differed by 0.01 e in the median, and by about 0.3 e at most, in perchlorates, where our DFT code's match a calculation with all the electrons."}, "notes": ["A Bader charge is not an oxidation state: in a salt it's usually smaller, and in an alloy it also counts how the atoms share the space.", "Our own script averages the atoms' charges, and gives any maximum of the density on a bond between two like atoms of a non-metal or metalloid to those atoms.", "Electrons between the atoms, as in an electride, count as an atom's unless the density has a maximum there.", "The remaining notes are on the crystal's structure and ground state.", "r²SCAN+U can choose the wrong magnetic order, or give one to a crystal that really has none."], "caution": "The crystal's structure or ground state is in some doubt; see the notes after the results.", "values": {"mean_charges_e": {"Na": 0.91, "Mn": 1.72, "C": 2.39, "O": -1.3}, "mean_basin_volumes_Å3": {"Na": 8.7, "Mn": 9.4, "C": 3.0, "O": 13.7}}, "structure": {"cell": {"a": 9.652, "c": 7.947}, "sites": [["Na", "3a", 0, 0, 0], ["Mn", "9d", 0.535, 0, 0], ["C", "3b", 0, 0, 0.5], ["C", "9e", 0.4624, 0, 0.5], ["O", "9e", 0.5973, 0, 0.5], ["O", "9e", 0.8672, 0, 0.5], ["O", "18f", 0.0006, 0.2007, 0.8103]], "relaxed_in": "r²SCAN+U (U = 1.7 eV on Mn)", "starting_structure": "a calculated one from the Alexandria database"}, "ground_state": {"method": "r²SCAN+U", "program": "our DFT code", "energy_above_hull_meV_per_atom": 19, "magnetic_order": "ferromagnetic", "kind_of_order_is_decided_in_this_method": false}, "notes_on_the_results": {"notes": ["The remaining notes are on the crystal's structure and ground state.", "The magnetic order is undecided, since the lowest states are too close to rank with confidence.", "The ground state's Fermi level lies about 0.3 eV below a gap of about 3.3 eV, with 1 hole between them for every 20 atoms. A functional without exact exchange, or a high symmetry, can spread out a carrier that the real crystal traps.", "The crystal comes out as a metal with its U, which suits insulators: a U favours moments, and an order of charges or orbitals that would open a gap can be missed."]}, "run_times": {"this_property": ["Our DFT code, r²SCAN+U single point with Bader charges (20 atoms, 8×8×8 k-mesh, spin-polarised): 1.9 min on 16 vCPUs (Intel Xeon)."]}}